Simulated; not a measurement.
{"material": "amorphous Si₂₃Ge₁₄Se₆₃", "family": "selector and phase-change alloys", "design": {"base": "Se", "second": "Ge", "second_percent": 14, "third": "Si", "third_percent": 23, "fourth": null, "fourth_percent": 0}, "nominal_atomic_percent": {"Ge": 14.0, "Se": 63.0, "Si": 23.0}, "method": "One cell of this glass, which learned potentials quenched from the melt and DFT then relaxed. One cell's values scatter about the glass's. The melts were cooled under a load, which was chosen to bring six trial glasses near their measured densities. So fast a quench leaves more disorder than a real glass has, and the composition may really crystallise or unmix. VASP then calculated the cells in r²SCAN+rVV10 at one k-point, without spin. A cell counts as relaxed if no force is over 0.15 eV/Å. A learned potential proposes how the ions follow a strain or a field, and directions in which it slides are pinned. That can leave one cell's modulus a fifth too high. The moduli are Voigt's averages, an upper bound. Neighbours are counted within 0.4 Å of the sum of their covalent radii but not across four-membered rings, and their means are over the atoms. The mean bond length averages each kind of bond's median. The formation energy is from the elements' crystals and molecules, whose runs had their own cutoff and k-meshes, with no correction. The electrons' responses are plain r²SCAN's. The spectrum is of independent electrons on a finer mesh, with the empty bands raised by HSE06's shift. Tauc's line is fitted where α is 100,000 to 400,000 per cm. The index is at 1550 nm, from that spectrum alone. The index leaves out the defects' absorption, below the Tauc gap or under 0.25 eV in r²SCAN. A nearly gapless cell's index can be a fifth from the others'.", "check_against_measurements": {"summary": "Against measurements on chalcogenide films and glasses, this method's mean error, and its root-mean-square error in a change, were: density 3% low and 4% (32 cases, and 1 with no value); Young's modulus 14% low and 20% (32 cases); index 7% high and 11% (18 cases); dielectric constant κ 4% high and 24% (8 cases, and 2 with no value); Tauc gap 22% low and 29% (27 cases). Over amorphous materials of all sorts, they were 1% high and 2% for 50 bond lengths, and 1% high and 13% for 53 coordination numbers. Between like materials the Tauc gap did no better than predicting no change. There were too few cases to judge dielectric constant κ. No formation energy or thermal conductivity was compared.", "properties": {"density": {"bar": "met", "least_change_taken_as_resolved": "10%"}, "Young's modulus": {"bar": "missed, with an error in a change of 20%, against a bar of 13% and 44% for predicting no change", "least_change_taken_as_resolved": "22%"}, "refractive index": {"bar": "missed, with an error in a change of 11%, against a bar of 3.5% and 22% for predicting no change", "least_change_taken_as_resolved": "13%"}, "mean bond length": {"bar": "missed, with an error in a change of 2.7% among films, against a bar of 2% and 22% for predicting no change", "least_change_taken_as_resolved": "4%"}, "mean coordination number": {"bar": "missed, with an error in a change of 13% (15% among films), against a bar of 10% and 69% for predicting no change", "least_change_taken_as_resolved": "17%"}}, "failed": {"Tauc gap, between like materials": "an error in a change of 29%, against a bar of 9% and 24% for predicting no change"}}, "atoms_in_the_cell": {"Ge": 14, "Se": 63, "Si": 23}, "density_g_per_cm3": 3.646, "youngs_modulus_gpa": 15.38, "mean_coordination": 2.7, "mean_bond_length_angstrom": 2.345, "formation_energy_ev_per_atom": -0.324, "static_dielectric_constant": 8.823, "refractive_index": 2.317, "tauc_gap_ev": 2.107, "bulk_modulus_gpa": 11.377, "shear_modulus_gpa": 6.033, "electronic_dielectric_constant": 5.524, "hse06_gap_between_levels_at_gamma_ev": 0.906, "failures": [], "structure_from_the_learned_potential": {"cubic_cell_side_angstrom": 14.492, "positions_angstrom": {"Ge": [[12.253, 13.191, 10.428], [1.887, 0.156, 3.465], [3.576, 2.948, 3.124], [13.69, 6.106, 7.266], [4.414, 9.124, 9.586], [1.622, 6.836, 12.714], [14.382, 8.649, 13.281], [13.033, 5.441, 3.552], [1.485, 2.918, 5.815], [1.883, 11.762, 0.138], [7.493, 8.211, 12.927], [13.387, 0.924, 10.415], [0.326, 3.363, 2.745], [10.041, 12.602, 9.523]], "Se": [[11.136, 10.678, 6.111], [3.994, 12.648, 13.987], [1.735, 10.193, 1.913], [8.591, 12.765, 11.406], [14.031, 12.087, 9.308], [8.771, 6.002, 1.792], [6.037, 0.372, 7.223], [1.238, 5.335, 0.141], [4.071, 12.014, 5.681], [5.346, 14.321, 2.67], [0.494, 4.43, 11.14], [10.663, 13.461, 4.095], [1.481, 6.195, 7.912], [4.837, 0.506, 11.003], [13.458, 2.49, 14.154], [9.684, 3.734, 13.829], [12.533, 12.232, 12.574], [14.425, 1.489, 4.373], [5.613, 3.588, 2.125], [5.283, 10.735, 2.654], [11.994, 6.016, 9.046], [9.742, 14.015, 7.635], [7.512, 12.095, 0.291], [3.935, 7.455, 13.087], [8.676, 1.511, 2.285], [8.328, 3.937, 4.998], [1.039, 0.794, 11.478], [4.187, 3.782, 12.447], [12.331, 5.857, 12.861], [3.02, 3.035, 8.902], [2.698, 8.546, 5.028], [10.466, 6.973, 4.685], [3.554, 1.525, 5.013], [14.343, 12.17, 4.659], [12.371, 10.509, 2.34], [6.783, 1.226, 13.855], [6.729, 7.516, 4.51], [9.66, 9.17, 12.808], [7.297, 5.957, 12.181], [8.015, 6.32, 7.934], [2.019, 9.979, 8.135], [14.158, 1.674, 8.296], [11.416, 3.677, 2.94], [4.482, 6.343, 9.725], [9.067, 9.793, 2.689], [11.653, 2.777, 10.866], [5.14, 4.887, 6.475], [5.574, 12.002, 9.059], [10.57, 0.359, 13.655], [13.4, 8.847, 11.016], [7.593, 11.661, 5.55], [6.702, 3.335, 9.632], [2.173, 4.688, 3.97], [5.538, 8.937, 7.43], [13.069, 4.382, 5.819], [13.607, 8.272, 6.275], [0.189, 13.222, 0.959], [2.112, 1.919, 1.532], [6.417, 8.275, 0.523], [2.51, 13.912, 8.197], [1.464, 10.603, 12.488], [9.796, 10.251, 9.22], [6.486, 9.788, 11.436]], "Si": [[4.679, 14.108, 8.904], [13.94, 10.988, 11.294], [3.718, 9.93, 6.541], [12.106, 11.694, 4.301], [8.909, 1.69, 0.038], [6.113, 5.226, 8.492], [9.77, 5.031, 3.61], [1.32, 8.207, 6.827], [4.661, 2.715, 10.461], [7.181, 5.716, 5.854], [5.982, 12.603, 6.858], [1.672, 1.211, 9.305], [8.697, 7.643, 3.358], [14.144, 4.496, 13.326], [11.392, 2.417, 13.193], [7.165, 10.179, 1.492], [12.79, 4.913, 10.816], [6.488, 1.513, 1.618], [5.025, 5.846, 11.921], [5.474, 12.516, 1.257], [8.673, 10.495, 11.199], [9.712, 12.478, 5.944], [14.421, 11.489, 2.477]]}}, "structure_relaxed_by_dft": {"cubic_cell_side_angstrom": 14.459, "positions_angstrom": {"Ge": [[12.421, 13.414, 10.652], [1.7, 0.137, 3.467], [3.46, 2.843, 3.408], [13.583, 6.11, 7.222], [4.408, 9.011, 9.689], [1.717, 6.718, 12.203], [0.174, 8.57, 13.119], [13.07, 5.377, 3.324], [1.05, 2.89, 6.0], [1.891, 11.798, 0.007], [7.511, 8.165, 12.877], [13.595, 1.502, 10.862], [0.366, 3.437, 2.793], [10.331, 12.497, 9.587]], "Se": [[11.203, 10.661, 6.094], [4.033, 12.762, 14.016], [1.771, 10.236, 1.807], [8.651, 12.659, 11.356], [14.04, 12.154, 9.328], [8.72, 6.039, 1.832], [6.111, 0.366, 7.086], [1.036, 5.27, 14.296], [4.144, 11.919, 5.668], [5.254, 14.185, 2.886], [14.459, 4.263, 10.801], [10.711, 13.462, 4.108], [1.401, 6.1, 7.906], [5.244, 0.51, 10.962], [13.047, 2.567, 13.838], [9.376, 3.798, 13.951], [12.4, 11.772, 12.509], [14.175, 1.514, 4.28], [5.599, 3.449, 2.655], [5.271, 10.626, 2.65], [11.752, 6.171, 8.798], [9.786, 13.935, 7.686], [7.502, 12.127, 0.379], [3.908, 7.382, 13.183], [8.626, 1.448, 2.364], [8.438, 4.001, 5.085], [1.419, 0.74, 11.608], [4.215, 3.746, 12.42], [12.073, 6.006, 12.631], [3.112, 2.881, 8.892], [2.813, 8.45, 5.056], [10.549, 7.009, 4.638], [3.248, 1.365, 5.216], [14.396, 12.187, 4.587], [12.39, 10.522, 2.322], [6.513, 1.232, 14.078], [6.794, 7.597, 4.592], [9.657, 9.134, 12.776], [7.291, 5.946, 12.083], [8.012, 6.366, 7.99], [2.046, 9.874, 8.14], [14.289, 1.371, 8.349], [11.373, 3.649, 2.842], [4.375, 6.31, 9.732], [9.099, 9.81, 2.678], [10.821, 3.095, 10.622], [5.181, 4.898, 6.463], [5.849, 11.973, 8.992], [10.238, 0.47, 13.395], [13.839, 8.704, 10.687], [7.683, 11.643, 5.458], [6.748, 3.408, 9.614], [2.133, 4.683, 4.09], [5.594, 8.913, 7.53], [13.01, 4.392, 5.696], [13.665, 8.228, 6.129], [0.162, 13.234, 0.849], [2.086, 2.022, 1.598], [6.45, 8.26, 0.515], [2.725, 13.68, 8.397], [1.601, 10.663, 12.34], [9.834, 10.139, 9.163], [6.488, 9.733, 11.399]], "Si": [[4.914, 14.059, 8.897], [13.945, 10.862, 11.155], [3.784, 9.865, 6.586], [12.142, 11.699, 4.291], [8.707, 1.71, 0.093], [6.089, 5.285, 8.522], [9.807, 5.06, 3.598], [1.373, 8.119, 6.803], [4.748, 2.682, 10.456], [7.225, 5.763, 5.898], [6.088, 12.559, 6.782], [1.793, 1.027, 9.418], [8.736, 7.686, 3.391], [13.84, 4.567, 13.041], [10.956, 2.582, 12.886], [7.188, 10.161, 1.491], [12.266, 4.908, 10.615], [6.392, 1.429, 1.89], [4.985, 5.858, 11.961], [5.441, 12.478, 1.34], [8.707, 10.436, 11.101], [9.776, 12.476, 5.982], [14.433, 11.518, 2.384]]}}, "run_times": ["melt and quench on a learned NEP in LAMMPS, and an anneal on PET-MAD-S 1.6, 6 runs (100 atoms): 1,162 to 1,249 s each on 4 vCPUs (AMD EPYC).", "r²SCAN+rVV10 relaxation in VASP, 6 runs (100 atoms): 331 to 1,472 s each on 16 vCPUs (AMD EPYC, Intel Xeon).", "r²SCAN response to a field in VASP, 4 runs (100 atoms): 963 to 2,279 s each on 16 vCPUs (AMD EPYC, Intel Xeon).", "r²SCAN+rVV10 force constants in VASP, 4 runs (100 atoms): 412 to 561 s each on 16 vCPUs (AMD EPYC, Intel Xeon).", "r²SCAN+rVV10 elastic constants in VASP, 6 runs (100 atoms): 902 to 1,136 s each on 16 vCPUs (AMD EPYC, Intel Xeon).", "HSE06 levels in VASP, 4 runs (100 atoms): 130 to 223 s each on 16 vCPUs (AMD EPYC, Intel Xeon).", "r²SCAN optical spectrum in VASP, 4 runs (100 atoms): 317 to 668 s each on 16 vCPUs (AMD EPYC, Intel Xeon)."]}